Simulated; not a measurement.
{"formula": "BaSr2Y6O12", "space_group": "P-6", "property": "electronic permittivity and Born charges", "method": {"name": "HSE06 perturbation theory, with the ions held, on the structure from r²SCAN", "program": "dft", "known_error": "In our tests of HSE06 on 19 crystals without moments, the electronic permittivity was typically 2% from the measured one, and at worst 35% too low."}, "notes": ["The indices and the reflectance, at normal incidence, hold well below the gap and above the vibrations, and the polarisability is by Clausius and Mossotti's relation. A single permittivity is a mean over directions, and the single index and the reflectance follow from the mean electronic permittivity. The principal indices are listed lowest first, and the birefringence is their spread.", "Tensors have x along a and y in the plane of a and b, and a Born tensor is that of the atom at its site's listed position, with a row for each direction of the field. An element's sites are numbered in the structure's order.", "The structure's stability wasn't tested in HSE06.", "The remaining notes are on the crystal's structure and ground state.", "The gap in r²SCAN is typically 20 to 30% too narrow, by our tests."], "structure": {"cell": {"a": 10.29, "c": 3.437}, "sites": [["Ba", "1a", 0, 0, 0], ["Sr", "1c", "1/3", "2/3", 0], ["Sr", "1f", "2/3", "1/3", 0.5], ["Y", "3j", 0.3481, 0.0016, 0], ["Y", "3k", 0.0022, 0.6552, 0.5], ["O", "3j", 0.1153, 0.806, 0], ["O", "3j", 0.5219, 0.3932, 0], ["O", "3k", 0.1232, 0.5197, 0.5], ["O", "3k", 0.2798, 0.1011, 0.5]], "relaxed_in": "r²SCAN", "starting_structure": "a calculated one from the Materials Project"}, "values": {"electronic_permittivity": 3.73, "refractive_index": 1.93, "principal_refractive_indices": [1.923, 1.923, 1.945], "birefringence": 0.022, "reflectance_below_the_gap": 0.101, "electronic_polarisability_Å3_per_formula_unit": 35.8, "electronic_permittivity_tensor": [[3.7, 0, 0], [0, 3.7, 0], [0, 0, 3.78]], "born_charges_e": [{"site": "Ba", "mean": 2.71, "tensor": [[3.04, 0.03, 0], [-0.03, 3.04, 0], [0, 0, 2.07]]}, {"site": "Sr1", "mean": 2.48, "tensor": [[2.44, 0.01, 0], [-0.01, 2.44, 0], [0, 0, 2.56]]}, {"site": "Sr2", "mean": 2.49, "tensor": [[2.39, 0.04, 0], [-0.04, 2.39, 0], [0, 0, 2.69]]}, {"site": "Y1", "mean": 3.72, "tensor": [[3.84, 0.09, 0], [0.12, 3.39, 0], [0, 0, 3.92]]}, {"site": "Y2", "mean": 3.68, "tensor": [[3.48, -0.24, 0], [-0.2, 3.54, 0], [0, 0, 4.01]]}, {"site": "O1", "mean": -2.52, "tensor": [[-2.21, -0.41, 0], [-0.41, -2.83, 0], [0, 0, -2.53]]}, {"site": "O2", "mean": -2.46, "tensor": [[-2.37, -0.04, 0], [-0.04, -2.39, 0], [0, 0, -2.62]]}, {"site": "O3", "mean": -2.45, "tensor": [[-2.28, 0.08, 0], [0.04, -2.45, 0], [0, 0, -2.64]]}, {"site": "O4", "mean": -2.51, "tensor": [[-2.34, 0.4, 0], [0.42, -2.62, 0], [0, 0, -2.57]]}]}, "ground_state": {"method": "r²SCAN", "program": "dft", "energy_above_hull_meV_per_atom": 16, "magnetic_order": "none"}, "run_times": {"this_property": ["HSE06 single point (21 atoms, 20 k-points): 23 s on 16 vCPUs (AMD EPYC).", "HSE06 DFPT permittivity and Born charges with their ground state (21 atoms, 20 k-points, further k-points of its own for the field's response): 92 s on 16 vCPUs (AMD EPYC).", "Together these used 31 vCPU-minutes."]}}